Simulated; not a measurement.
{"formula": "IrPt5Zn6", "space_group": "P2/m", "property": "plasma frequency and Fermi velocity", "method": {"name": "r²SCAN", "program": "The DFT code and BoltzTraP2 26.3.1", "known_error": "In our tests on 28 metals, its plasma frequencies missed the measured ones by 13% in the median and were mostly too high, most of all in the magnets Fe and FeSn, at 1.7 and 2.6 times the measured."}, "notes": ["BoltzTraP2 interpolated the bands from 2559 irreducible k-points. The sums over the Fermi surface are at 300 K, without spin–orbit coupling. The plasma frequency is Drude's, unscreened. All electrons are taken to have one mean free path λ, which isn't calculated. Correlations that make electrons heavier are left out."], "structure": {"cell": {"a": 4.455, "b": 5.745, "c": 6.677, "beta": 99.46}, "sites": [["Ir", "1a", 0, 0, 0], ["Pt", "1b", 0, 0.5, 0], ["Pt", "2m", 0.3321, 0, 0.6659], ["Pt", "2n", 0.3301, 0.5, 0.6633], ["Zn", "2j", 0.5, 0.2473, 0], ["Zn", "4o", 0.1669, 0.2472, 0.3296]], "relaxed_in": "r²SCAN", "starting_structure": "a calculated one from the Alexandria database"}, "values": {"plasma_frequency_eV": 6.68, "rms_fermi_velocity_1e5_m_per_s": 9.91, "resistivity_times_mean_free_path_1e-16_ohm_m2": 11.4, "lowest_plasma_frequency_eV": 5.96, "highest_plasma_frequency_eV": 7.75, "resistivity_times_mean_free_path_along_best_axis_1e-16_ohm_m2": 8.65, "resistivity_times_mean_free_path_along_worst_axis_1e-16_ohm_m2": 13.9}, "ground_state": {"method": "r²SCAN", "program": "dft", "energy_above_hull_meV_per_atom": 15, "magnetic_order": "none"}, "notes_on_the_results": {"notes": ["The plasma frequency is 7.75 eV at 26° from [101], 6.19 at 3° from [10−1] and 5.96 along b, with a root mean square of 6.68. On their own k-mesh, these sums have 0.24 states per eV and atom at the Fermi level.", "The resistivity times λ is 8.65 × 10⁻¹⁶ Ω m² at 26° from [101], 13.1 at 3° from [10−1] and 13.9 along b, with a harmonic mean of 11.4."]}, "run_times": {"this_property": ["r²SCAN single point with band energies, 9 runs (12 atoms, 270 k-points): from 16 s (bands at 364 k-points) to 27 s (bands at 853 k-points) on 16 vCPUs (AMD EPYC), summing to 3.5 min.", "BoltzTraP2, band interpolation and Boltzmann transport, 4 runs (12 atoms, 6 bands): from 13 s (923 irreducible k-points) to 38 s (2,559 irreducible k-points) on 4 vCPUs (Intel Xeon), summing to 80 s.", "Together these used 62 vCPU-minutes."]}}